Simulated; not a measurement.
{"formula": "Mg2HgS3", "space_group": "Fdd2", "property": "vacancy", "of": {"defect": "Mg vacancy", "site": ["Mg", "8a", 0, 0, 0], "charge": 0}, "method": {"name": "r²SCAN supercell, relaxed in a fixed cell", "program": "dft", "known_error": "In 25 pure metals the vacancy's energy was 0.3 eV from the measured one on average and up to 1.1 eV off, and five vacancies other than O's in compounds with a gap were 0.2 to 1.1 eV too low; no alloy or metallic compound was checked, and of magnetic compounds only two oxides, whose O vacancies were 0.3 and 0.9 eV too high."}, "notes": ["It is in a supercell of 72 atoms that repeats every 11.5 Å.", "In the compound the chemical potential of Mg is at most its element's, and wherever it is lower, the vacancy costs less by as much.", "Only the neutral defect was calculated, though in a crystal with a gap a charged one may cost less.", "An element's sites are numbered in the order in which the structure lists them.", "The values leave out spin–orbit coupling.", "The remaining notes are on the crystal's structure and ground state.", "The gap in r²SCAN is typically 20 to 30% too narrow, by our tests."], "values": {"formation_energy_with_its_atom_put_in_its_element_eV": 5.43, "element_as": "hcp Mg (space group P6_3/mmc)", "change_of_net_moment_muB": 0.0}, "structure": {"cell": {"a": 8.116, "b": 24.353, "c": 11.504}, "sites": [["Mg", "8a", 0, 0, 0], ["Mg", "8a", 0, 0, 0.4986], ["Mg", "16b", 0.0015, 0.1657, 0.4978], ["Hg", "16b", 0.0004, 0.3312, 0.4989], ["S", "16b", 0, 0.2455, 0.3684], ["S", "16b", 0.0102, 0.0811, 0.875], ["S", "16b", 0.0092, 0.4173, 0.8775]], "relaxed_in": "r²SCAN", "starting_structure": "a calculated one from the Alexandria database"}, "ground_state": {"method": "r²SCAN", "program": "dft", "energy_above_hull_meV_per_atom": 34, "magnetic_order": "none"}, "notes_on_the_results": {"notes": ["Of the sites that DFT relaxed, the cheapest is Mg1. With no atom moved, it would take 6.68 eV in a run without spin, and perhaps far less with spin.", "Relaxing moves the nearest atoms: 4 S by 0.09 to 0.56 Å inwards. The only distance that shortens by 0.4 Å or more, to under 3.6 Å, is S–S, from 3.95 to 2.10 Å.", "The crystal's gap in r²SCAN is 2.20 eV, and the vacancy leaves 2.0 electrons in it, about 0.3 eV above the valence band. Further filled levels lie up to about 0.3 eV above the valence band.", "A learned potential (PET-OMat) gave DFT its first guesses. It also pushed the atoms around this vacancy to look for other minima, and the lowest that it reached in that way led DFT to the form that counts. Such a search can miss a still lower one. 12 further starting structures for DFT had a new bond between two of the vacancy's anions. Those gave no clearly lower form. Also relaxed: Mg3 from a pushed guess, 0.14 eV higher (its largest move is S's 0.96 Å, its shortest new contact is S–S at 2.11 Å and its highest filled level lies about 0.4 eV above the valence band); Mg1 from a starting structure with bonded anions, 0.35 eV higher (its largest move is S's 1.13 Å, its shortest new contact is S–S at 2.10 Å and its highest filled level lies about 0.3 eV above the valence band); Mg3 from a starting structure with bonded anions, 0.45 eV higher (its largest move is S's 1.03 Å, its shortest new contact is S–S at 2.10 Å and its highest filled level lies about 0.3 eV above the valence band); Mg1 from a starting structure with bonded anions, 0.46 eV higher; Mg3 from a starting structure with bonded anions, 0.47 eV higher; Mg3 from a starting structure with bonded anions, 0.54 eV higher; Mg2 from a pushed guess, 0.56 eV higher; Mg2 from a starting structure with bonded anions, 0.64 eV higher; Mg1 from a starting structure with bonded anions, 0.83 eV higher; Mg1 from its first guess, 0.94 eV higher; Mg2 from a starting structure with bonded anions, 0.94 eV higher; Mg3 from its first guess, 0.98 eV higher; and 2 more."]}, "run_times": {"this_property": ["The learned potential PET-OMat, relaxations of a supercell with a vacancy (71 atoms, 3 defect positions): 56 s on 16 vCPUs (AMD EPYC).", "r²SCAN relaxation in a fixed cell, 22 runs (4 k-points): from 22 s (71 atoms, 4 steps) to 68 s (71 atoms, spin-polarised, 6 steps) on 16 vCPUs (AMD EPYC), summing to 12 min.", "r²SCAN single point, 48 runs: from 12 s (71 atoms, 4 k-points) to 71 s (71 atoms, 3×3×3 k-mesh) on 16 vCPUs (AMD EPYC), summing to 24 min.", "r²SCAN single point (24 atoms, 12 k-points): 12 s on 4 vCPUs (AMD EPYC).", "Together these used 10 vCPU-hours.", "Its runs, timed or not, include those on the perfect crystal, but not any shared ones behind its element's energy."]}}